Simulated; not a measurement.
{"formula": "Rb3CeY2O6", "space_group": "C2/m", "property": "magnetic ground state among collinear orders", "method": {"name": "r²SCAN+U (U = 1 eV on Ce)", "program": "dft", "known_error": "On oxides and halides of Ce and uranium we have tested it on only two measured magnets, which are too few to give its error."}, "notes": ["The moments are spins alone, and a site's is that within a sphere whose radius is about 0.4 of its atom's shortest bond.", "The electrons with a U may settle in several states, and this is the lowest that a search found in this cell. The moment on Ce is the spin alone, without the orbital moment, which opposes the spin and is usually larger.", "In our tests on UO₂, CeO₂ and CeF₃, the gap in r²SCAN+U was about 1 to 3 eV too narrow (against the measured gaps in Chen and Kaltsoyannis, J. Phys. Chem. C 126, 11426, 2022; Lukens et al., Chemical Science, 2023; and Itoh et al., Journal of Luminescence, 2009)."], "caution": "Some of these results are doubtful; see the notes after them.", "structure": {"cell": {"a": 6.146, "b": 10.646, "c": 6.83, "beta": 107.45}, "sites": [["Rb", "2a", 0, 0, 0], ["Rb", "4g", 0, 0.3328, 0], ["Ce", "2d", 0, 0.5, 0.5], ["Y", "4h", 0, 0.1666, 0.5], ["O", "4i", 0.214, 0, 0.6773], ["O", "8j", 0.2318, 0.3274, 0.6776]], "relaxed_in": "r²SCAN+U (U = 1 eV on Ce)", "starting_structure": "a calculated one from the Alexandria database"}, "values": {"magnetic_order": "ferromagnetic", "kind_of_order_is_decided_in_this_method": false, "net_moment_μB_per_formula_unit": 1.0, "magnetisation_T": 0.055, "site_moments_μB": {"Ce": 0.93}, "list_of_orders": [{"order": "spins opposed in none of the Ce–Ce pairs at 6.15 Å and all at 6.83 Å", "energy_meV_per_magnetic_atom": 0.0}, {"order": "parallel spins", "energy_meV_per_magnetic_atom": 0}, {"order": "spins opposed in 2/3 of the Ce–Ce pairs at 6.15 Å and none at 6.83 Å", "energy_meV_per_magnetic_atom": 0.2}, {"order": "spins opposed in 2/3 of the Ce–Ce pairs at 6.15 Å and all at 6.83 Å", "energy_meV_per_magnetic_atom": 0.2}]}, "ground_state": {"method": "r²SCAN+U", "program": "dft", "energy_above_hull_meV_per_atom": 7}, "notes_on_the_results": {"notes": ["By their coarse meshes of k-points, the list's energies can be several meV off.", "The lowest orders that were compared lie within 1 meV per magnetic atom of each other, so in this method the crystal would order only below about 10 K, if at all, unless other pairs of spins couple more strongly.", "The magnetic order is undecided, since the lowest states are too close to rank with confidence. One of them has opposed spins and no net moment, and the values are for another.", "This is the lowest state found from seven collinear starts. The list's distances and energies, per Ce, are from rougher runs with fewer k-points, on the structure relaxed from parallel spins. With the full k-points, and relaxed only where that promised a gain, the best other state lies within 0.1 meV per Ce of it. The list leaves out the state without moments, which lies at +852."]}}